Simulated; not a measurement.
{"formula": "TiTaMo", "space_group": "Cmcm", "property": "orbital make-up of the electronic states", "method": {"name": "r²SCAN, with Löwdin's projections of the states", "program": "our DFT code", "known_error": "In our tests on 61 crystals, our DFT code and VASP agreed within 0.05 eV on a centre and 1 point on a share nine times in ten, but another choice of orbitals often changes a share by 10 to 60% of itself, and typically moves a centre by 0.1 eV, or by 0.3 for an early metal's d and 0.7 for a metal's p."}, "notes": ["Our DFT code projects the states on free atoms' orbitals, made orthogonal by Löwdin's method, and our own script averages over energy, so counts and shares are approximate.", "A shell's centre is the mean energy of the middle 80% of its filled states, over all its element's atoms, and its marks are the means around their 10% and 90% points. Its count includes its share of the bonds, so a formally empty shell has one too.", "Energies are from the Fermi level, and states are counted down to −17 eV. A shell may have gaps between its marks, so its centre is a mean and needn't be a level. Weight in a distant band can pull a mark far out, and the centre too.", "Densities of states are of both spins, and are converged to about 5%, except beside narrow peaks and in dips. Those at the Fermi level are averaged over about 0.1 eV, so beside a steep edge they take in its tail.", "The rest of the states lies in shells that aren't named, such as most elements' outer s, or in no orbital, as between the atoms. Most metals' empty p shells aren't projected on, so their neighbours' counts and shares take in part of that weight.", "These states are calculated without spin–orbit coupling, which would split Ta 5d."], "caution": "The crystal's structure or ground state is in some doubt; see the notes after the results.", "structure": {"cell": {"a": 3.225, "b": 13.643, "c": 4.562}, "sites": [["Ti", "4c", 0, 0.2366, 0.25], ["Ta", "4c", 0, 0.9191, 0.25], ["Mo", "4c", 0, 0.5843, 0.25]], "relaxed_in": "r²SCAN", "starting_structure": "a calculated one from the Alexandria database"}, "values": {"filled_shells": {"Ti 3d": {"electrons_per_atom": 2.9, "centre_eV": -1.21, "lower_mark_eV": -3.0, "upper_mark_eV": -0.2}, "Ta 5d": {"electrons_per_atom": 3.9, "centre_eV": -1.96, "lower_mark_eV": -3.7, "upper_mark_eV": -0.5}, "Mo 4d": {"electrons_per_atom": 5.4, "centre_eV": -1.89, "lower_mark_eV": -3.7, "upper_mark_eV": -0.5}}, "states_at_the_fermi_level_per_eV_per_atom": 0.99, "mean_states_per_eV_per_atom_in_ranges_from_the_fermi_level": {"−1.5 to 0 eV": 1.4, "−0.3 to 0 eV": 1.35, "0 to 0.3 eV": 0.83, "0 to 1.5 eV": 0.63}, "shares_at_the_fermi_level_percent": {"Ti 3d": 40, "Mo 4d": 24, "Ta 5d": 21, "the rest": 15}, "states_at_the_fermi_level_per_eV_per_atom_of_its_element": {"Ti 3d": 1.18, "Ta 5d": 0.62, "Mo 4d": 0.72}}, "ground_state": {"method": "r²SCAN", "program": "our DFT code", "energy_above_hull_meV_per_atom": 28, "magnetic_order": "none"}, "notes_on_the_results": {"notes": ["Within 1.5 eV of the Fermi level the density of states, per eV and atom and averaged over about 0.1 eV, is highest (1.65) at −0.70 eV. It stays above half of that from −2.12 to +0.13 eV, which reaches beyond those 1.5 eV. Within 1.5 eV of the Fermi level it is lowest (0.36) at +1.20 eV.", "The remaining notes are on the crystal's structure and ground state.", "Another structure of this formula, one from OQMD in space group C2/m, lies 21 meV per atom below the crystal."]}, "run_times": {"this_property": ["Our DFT code, r²SCAN single point with density of states (6 atoms, 968 k-points, 6,615-point k-mesh for the density of states): 24 s on 16 vCPUs (AMD EPYC)."]}}